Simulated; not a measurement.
{"formula": "Ti2Ru3Ga", "space_group": "P-3m1", "property": "optical response and colour of a metal", "method": {"name": "r²SCAN", "program": "dft", "known_error": "In our tests on 21 metals, its reflectance near 633 nm missed the measured one by 4 percentage points in the median, but by 19 to 28 in copper, TiN and AuAl₂, and in an earlier test by 38 in VN."}, "notes": ["The spectrum is that of independent particles, without local fields or spin–orbit coupling. The free electrons' damping isn't calculated, but taken as 0.1 eV. The transitions between bands are smeared by 0.1 eV, and their lifetimes, which would smooth peaks and dips, are left out.", "A reflectance is a flat surface's at normal incidence, and the colour is that of its mirror reflection in daylight. They and ε are means over polarisations. The film is free-standing and has that mean ε, and the sunlight is AM1.5G. The sphere is far smaller than the wavelength, and a value for a range is a mean over photon energy.", "The lowest plasmon is taken as the first energy at which ε₁ rises through zero with an ε₂ under 2, or under 5 if that zero is sharp. The strongest peak of energy loss can lie far higher. Over 8 eV ε₁ often grazes zero, so the plasmon can be many eV wide, and another zero could have counted. Its energy hasn't been tested against measurement."], "structure": {"cell": {"a": 4.306, "c": 10.503}, "sites": [["Ti", "1a", 0, 0, 0], ["Ti", "1b", 0, 0, 0.5], ["Ti", "2d", "1/3", "2/3", 0.176], ["Ru", "2c", 0, 0, 0.2468], ["Ru", "2d", "1/3", "2/3", 0.4182], ["Ru", "2d", "1/3", "2/3", 0.9176], ["Ga", "2d", "1/3", "2/3", 0.6666]], "relaxed_in": "r²SCAN", "starting_structure": "a guess, made by putting other elements into another crystal's structure, and relaxing or resizing it with learned potentials"}, "values": {"unscreened_plasma_energy_of_free_electrons_eV": 3.39, "least_unscreened_plasma_energy_over_polarisations_eV": 2.89, "polarisation_of_plasmon_and_onset": "across c", "lowest_plasmon_eV": 15.15, "interband_onset_eV": null, "reflectance_percent": {"450 nm": 57, "550 nm": 57, "633 nm": 56, "650 nm": 55}, "permittivity_at_633_nm": {"ε1": 26, "ε2": 29}, "interband_ε2": {"0.5 eV": 40, "0.75 eV": 25, "1 eV": 16, "1.25 eV": 12, "1.5 eV": 13, "2 eV": 30, "3 eV": 30, "5 eV": 13}, "colour_CIELAB": {"L*": 80, "a*": -1, "b*": -1, "C*": 1}, "sunlight_absorbed_by_an_opaque_piece_percent": 46, "daylight_through_a_10_nm_film_percent": 12, "width_of_hyperbolic_range_eV": 0.0, "absorption_of_a_small_sphere_in_water_um2_per_um3": {"400 to 700 nm": 6.4, "700 to 1350 nm": 3.4}, "mean_interband_ε2_from_800_to_2500_nm": 19}, "ground_state": {"method": "r²SCAN", "program": "dft", "energy_above_hull_meV_per_atom": 0, "magnetic_order": "none"}, "notes_on_the_results": {"notes": ["The free electrons' plasma energy is 3.39 eV (3.6 across c and 2.9 along c). The plasmon is given for light polarised across c, where the crystal conducts best. That polarisation's ε₁ first rises through zero at 0.91 eV, but with an ε₂ of 14 that is too damped to count as a plasmon. The lowest zero that is sharp, or has little loss, is the plasmon at 15.15 eV.", "Up to 8 eV, the mean ε₂ of the transitions between bands has a local peak of 35 at 2.4 eV. For light polarised across c, the ε₂ of the transitions between bands is already over 1 at 0.3 eV, the lowest energy that is looked at, so no onset is given. A clear window, in which it stays under 1 just above the plasmon, is looked for only where the plasmon lies under 5 eV.", "Between 0.5 and 5 eV, a small sphere of it in water absorbs with its most prominent peak at 0.94 eV, where its cross-section for each volume is 5.3 μm² per μm³ and ε is 1.8 + 14i for the polarisation that absorbs most. By 5 eV that cross-section has risen further, to 36. The sphere's plasmon needs ε₁ near −3.5 and a small ε₂.", "From 0.72 eV to 0.91 eV, ε₁ is negative for one polarisation and positive for another, and that is the widest of several such stretches. But to count as hyperbolic it has to be larger in size than ε₂ in both, and no such range is 0.05 eV wide. Within that stretch it comes nearest at 0.84 eV, where ε is −5.3 + 17i across c and 3.3 + 37i along c."]}, "run_times": {"this_property": ["r²SCAN single point with independent-particle optics (12 atoms, 400 k-points, 189 bands, k·p interpolation between the k-points): 3.8 min on 4 vCPUs (AMD EPYC)."]}}